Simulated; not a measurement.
{"formula": "TaZnGaAl", "space_group": "I-4m2", "property": "orbital make-up of the electronic states", "method": {"name": "r²SCAN, with Löwdin's projections of the states", "program": "our DFT code", "known_error": "In our tests on 61 crystals, our DFT code and VASP agreed within 0.05 eV on a centre and 1 point on a share nine times in ten, but another choice of orbitals often changes a share by 10 to 60% of itself, and typically moves a centre by 0.1 eV, or by 0.3 for an early metal's d and 0.7 for a metal's p."}, "notes": ["Our DFT code projects the states on free atoms' orbitals, made orthogonal by Löwdin's method, and our own script averages over energy, so counts and shares are approximate.", "A shell's centre is the mean energy of the middle 80% of its filled states, over all its element's atoms, and its marks are the means around their 10% and 90% points. Its count includes its share of the bonds, so a formally empty shell has one too.", "In our tests against measurement (in arXiv:1505.05245 and arXiv:2007.11150), r²SCAN put the d states of Zn and Cd 1.6 to 3.2 eV too high.", "Energies are from the Fermi level, and states are counted down to −17 eV. A shell may have gaps between its marks, so its centre is a mean and needn't be a level. Weight in a distant band can pull a mark far out, and the centre too.", "Densities of states are of both spins, and are converged to about 5%, except beside narrow peaks and in dips. Those at the Fermi level are averaged over about 0.1 eV, so beside a steep edge they take in its tail.", "The rest of the states lies in shells that aren't named, such as most elements' outer s, or in no orbital, as between the atoms. Most metals' empty p shells aren't projected on, so their neighbours' counts and shares take in part of that weight.", "These states are calculated without spin–orbit coupling, which would split Ta 5d."], "structure": {"cell": {"a": 3.761, "c": 8.702}, "sites": [["Ta", "2a", 0, 0, 0], ["Zn", "2c", 0, 0.5, 0.25], ["Ga", "2d", 0, 0.5, 0.75], ["Al", "2b", 0, 0, 0.5]], "relaxed_in": "r²SCAN", "starting_structure": "a calculated one from the Alexandria database"}, "values": {"filled_shells": {"Ta 5d": {"electrons_per_atom": 4.5, "centre_eV": -2.07, "lower_mark_eV": -5.7, "upper_mark_eV": -0.4}, "Zn 3d": {"electrons_per_atom": 9.9, "centre_eV": -7.31, "lower_mark_eV": -7.6, "upper_mark_eV": -6.8}, "Ga 4s": {"electrons_per_atom": 1.1, "centre_eV": -6.72, "lower_mark_eV": -9.7, "upper_mark_eV": -2.5}, "Ga 4p": {"electrons_per_atom": 2.6, "centre_eV": -3.38, "lower_mark_eV": -7.7, "upper_mark_eV": -0.7}, "Al 3p": {"electrons_per_atom": 2.2, "centre_eV": -3.99, "lower_mark_eV": -8.5, "upper_mark_eV": -1.3}}, "states_at_the_fermi_level_per_eV_per_atom": 0.3, "mean_states_per_eV_per_atom_in_ranges_from_the_fermi_level": {"−1.5 to 0 eV": 0.56, "−0.3 to 0 eV": 0.35, "0 to 0.3 eV": 0.28, "0 to 1.5 eV": 0.2}, "shares_at_the_fermi_level_percent": {"Ta 5d": 68, "Ga 4p": 18, "Al 3p": 4, "Zn 3d": 2, "Ga 4s": 1, "the rest": 7}, "states_at_the_fermi_level_per_eV_per_atom_of_its_element": {"Ta 5d": 0.8, "Zn 3d": 0.018, "Ga 4s": 0.009, "Ga 4p": 0.22, "Al 3p": 0.048}}, "ground_state": {"method": "r²SCAN", "program": "our DFT code", "energy_above_hull_meV_per_atom": 109, "magnetic_order": "none"}, "notes_on_the_results": {"notes": ["Within 1.5 eV of the Fermi level the density of states, per eV and atom and averaged over about 0.1 eV, is highest (0.71) at the lower end of that range. Within 1.5 eV of the Fermi level it is lowest (0.10) at +1.25 eV."]}, "run_times": {"this_property": ["Our DFT code, r²SCAN single point with density of states (4 atoms, 10×10×10 k-mesh, 19×19×19 k-mesh for the density of states): 64 s on 4 vCPUs (Intel Xeon)."]}}